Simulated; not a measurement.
{"formula": "NbAsPCl13", "space_group": "Cmc2_1", "property": "electric field gradients and quadrupole couplings", "method": {"name": "r²SCAN+rVV10", "program": "dft", "known_error": "In our tests on 74 crystals, 83 quadrupole couplings of various elements lay typically 10% from the measured ones, and within 25% four times in five, though small ones can be far off."}, "notes": ["The gradients are for atoms at rest. Vzz is the tensor's principal value of largest size. A coupling is the size of eQVzz/h, for the isotope's tabulated quadrupole moment Q (Stone, IAEA, INDC(NDS)-0833, 2021). A site's number counts its element's sites in the structure's order.", "The remaining notes are on the crystal's structure and ground state.", "In a crystal of molecules, the gap in r²SCAN+rVV10 was typically 35 to 45% narrower than by G₀W₀ in our tests."], "values": {"sites": {"Nb": {"Vzz_1e21_V_per_m2": -0.91, "asymmetry": 0.21, "isotope": "93Nb", "quadrupole_coupling_size_MHz": 7.01, "highest_NQR_line_MHz": 1.16}, "As": {"Vzz_1e21_V_per_m2": -17.3, "asymmetry": 0.14, "isotope": "75As", "quadrupole_coupling_size_MHz": 130, "highest_NQR_line_MHz": 65.4}, "P": {"Vzz_1e21_V_per_m2": -0.31, "asymmetry": 0.69}, "Cl1": {"Vzz_1e21_V_per_m2": 7.42, "asymmetry": 0.1, "Vzz_axis": "towards a neighbouring Nb", "isotope": "35Cl", "quadrupole_coupling_size_MHz": 14.7, "highest_NQR_line_MHz": 7.35}, "Cl2": {"Vzz_1e21_V_per_m2": 32.5, "asymmetry": 0.0, "Vzz_axis": "along c (towards a neighbouring P)", "isotope": "35Cl", "quadrupole_coupling_size_MHz": 64.3, "highest_NQR_line_MHz": 32.1}, "Cl3": {"Vzz_1e21_V_per_m2": 32.4, "asymmetry": 0.0, "Vzz_axis": "towards a neighbouring P", "isotope": "35Cl", "quadrupole_coupling_size_MHz": 64.1, "highest_NQR_line_MHz": 32.0}, "Cl4": {"Vzz_1e21_V_per_m2": 6.9, "asymmetry": 0.16, "Vzz_axis": "towards a neighbouring Nb", "isotope": "35Cl", "quadrupole_coupling_size_MHz": 13.6, "highest_NQR_line_MHz": 6.84}, "Cl5": {"Vzz_1e21_V_per_m2": 24.5, "asymmetry": 0.05, "Vzz_axis": "towards a neighbouring As", "isotope": "35Cl", "quadrupole_coupling_size_MHz": 48.4, "highest_NQR_line_MHz": 24.2}, "Cl6": {"Vzz_1e21_V_per_m2": 32.2, "asymmetry": 0.01, "Vzz_axis": "towards a neighbouring P", "isotope": "35Cl", "quadrupole_coupling_size_MHz": 63.7, "highest_NQR_line_MHz": 31.9}, "Cl7": {"Vzz_1e21_V_per_m2": 24.3, "asymmetry": 0.05, "Vzz_axis": "towards a neighbouring As", "isotope": "35Cl", "quadrupole_coupling_size_MHz": 48.1, "highest_NQR_line_MHz": 24.1}, "Cl8": {"Vzz_1e21_V_per_m2": 7.23, "asymmetry": 0.14, "Vzz_axis": "towards a neighbouring Nb", "isotope": "35Cl", "quadrupole_coupling_size_MHz": 14.3, "highest_NQR_line_MHz": 7.17}, "Cl9": {"Vzz_1e21_V_per_m2": 7.46, "asymmetry": 0.25, "Vzz_axis": "towards a neighbouring Nb", "isotope": "35Cl", "quadrupole_coupling_size_MHz": 14.7, "highest_NQR_line_MHz": 7.45}}}, "structure": {"cell": {"a": 9.906, "b": 15.733, "c": 11.374}, "sites": [["Nb", "4a", 0, 0.2117, 0], ["As", "4a", 0, 0.4559, 0.1475], ["P", "4a", 0, 0.1336, 0.4655], ["Cl", "4a", 0, 0.0915, 0.1251], ["Cl", "4a", 0, 0.1323, 0.6366], ["Cl", "4a", 0, 0.251, 0.4118], ["Cl", "4a", 0, 0.3334, 0.88], ["Cl", "4a", 0, 0.4443, 0.3411], ["Cl", "8b", 0.1606, 0.0761, 0.4067], ["Cl", "8b", 0.1679, 0.454, 0.6328], ["Cl", "8b", 0.1693, 0.1492, 0.8842], ["Cl", "8b", 0.1695, 0.2749, 0.1213]], "relaxed_in": "r²SCAN+rVV10", "starting_structure": "a measured one from the Crystallography Open Database"}, "ground_state": {"method": "r²SCAN+rVV10", "program": "dft", "energy_above_hull_meV_per_atom": 6, "magnetic_order": "none"}, "notes_on_the_results": {"notes": ["By Löwdin's projections, Cl2's p orbital along the axis of Vzz holds 1.33 electrons, and the two across it 1.88 each on average; Cl3's p orbital along the axis of Vzz holds 1.33 electrons, and the two across it 1.88 each on average; Cl6's p orbital along the axis of Vzz holds 1.34 electrons, and the two across it 1.88 each on average. These counts move charge from anions to cations, so they compare only between sites with like neighbours, and to about 0.03 electron. In our tests such counts followed large changes of a gradient, but not always those of about 10%.", "The remaining notes are on the crystal's structure and ground state.", "Its volume ends 8% smaller than in the measured structure from which it began. The calculation leaves out thermal and zero-point expansion."]}, "run_times": {"this_property": ["r²SCAN+rVV10 single point with electric field gradients (32 atoms, 48 k-points): 18 s on 16 vCPUs (AMD EPYC).", "r²SCAN+rVV10 single point (32 atoms, 48 k-points): 52 s on 16 vCPUs (Intel Xeon).", "Together these used 19 vCPU-minutes."]}}